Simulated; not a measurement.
{"series": "Capture at the levels of Se_Si–Se_Si in silicon", "what_changes": "the charge", "about": "These values are gathered from the members' own records, and the series may have further members that aren't given here. A pair of members is compared in the methods that have both. The methods disagree on it if two put it in opposite orders, each by more than any stated margin, and it's otherwise too close to tell if one is within that margin. Signs are counted likewise. A percentage is null where the mean size is within the margin. Agreement between methods doesn't show that they're right.", "quantities": [{"quantity": "the level above the valence band, in eV", "methods_and_checks": ["DFT, in supercells of 120 to 224 sites, with the screened hybrid HSE06, r²SCAN with 1/ε∞ of exact exchange (DD-r²SCAN), the middle-range hybrid HISS and plain r²SCAN. Each has its own band edges and its own curves, along the line between the two charges' minima. A small v is a vacancy. HSE06's levels passed their lab check, missing 55 measured ones, mostly in Si, Ge and GaN, by 0.13 eV on average (10% of the gap), while HISS's and r²SCAN's failed it. HSE06's differences within a host missed by 0.14 eV, nearly their own mean size, its only three in oxides were about 0.4 eV too shallow, and no gate oxide or silicon nitride was checked."], "members": [{"member": "(+2/+1)", "HSE06": 0.76, "DD-r²SCAN": 0.69, "HISS": 1.04, "r²SCAN": 0.41}, {"member": "(+1/0)", "note": "Its own record has further notes.", "DD-r²SCAN": 0.95, "HISS": 1.29, "r²SCAN": 0.65}]}, {"quantity": "the mean of the two charges' relaxation energies, in eV", "methods_and_checks": ["DFT, in supercells of 120 to 224 sites, with the screened hybrid HSE06, r²SCAN with 1/ε∞ of exact exchange (DD-r²SCAN), the middle-range hybrid HISS and plain r²SCAN. Each has its own band edges and its own curves, along the line between the two charges' minima. A small v is a vacancy. These missed their lab check: 20 in HSE06, mostly in GaN, were too large by 0.17 eV on average (53% of their mean), as an offset and not a factor, though changes within a host were good to 28%."], "members": [{"member": "(+2/+1)", "HSE06": 0.02, "DD-r²SCAN": 0.03, "HISS": 0.02, "r²SCAN": 0.02}, {"member": "(+1/0)", "note": "Its own record has further notes.", "HSE06": 0.02, "DD-r²SCAN": 0.02, "HISS": 0.01, "r²SCAN": 0.01}], "agreement": {"margin": 0.03, "all methods": {"on_each_member's_sign": {"agree": 0, "disagree": 0}, "on_each_pair's_order": {"agree": 0, "disagree": 0}}, "DD-r²SCAN against HSE06": {"on_each_member's_sign": {"agree": 0, "disagree": 0}, "on_each_pair's_order": {"agree": 0, "disagree": 0}, "mean_difference": 0.005, "mean_absolute_difference_as_percent_of_the_mean_size": null, "mean_absolute_difference_in_changes_between_members_as_percent_of_their_mean_size": null}, "HISS against HSE06": {"on_each_member's_sign": {"agree": 0, "disagree": 0}, "on_each_pair's_order": {"agree": 0, "disagree": 0}, "mean_difference": -0.005, "mean_absolute_difference_as_percent_of_the_mean_size": null, "mean_absolute_difference_in_changes_between_members_as_percent_of_their_mean_size": null}, "r²SCAN against HSE06": {"on_each_member's_sign": {"agree": 0, "disagree": 0}, "on_each_pair's_order": {"agree": 0, "disagree": 0}, "mean_difference": -0.005, "mean_absolute_difference_as_percent_of_the_mean_size": null, "mean_absolute_difference_in_changes_between_members_as_percent_of_their_mean_size": null}}}, {"quantity": "the classical barrier to capturing an electron, in eV, where the level is in the gap and the curves give one under 2.5", "methods_and_checks": ["DFT, in supercells of 120 to 224 sites, with the screened hybrid HSE06, r²SCAN with 1/ε∞ of exact exchange (DD-r²SCAN), the middle-range hybrid HISS and plain r²SCAN. Each has its own band edges and its own curves, along the line between the two charges' minima. A small v is a vacancy. These missed their lab check: half of 16 in HSE06 were 0.12 to 2.3 eV where the measured activation energy is under 0.09, so a high one doesn't show that the real capture is slow."], "members": [{"member": "(+2/+1)", "note": "HSE06's and r²SCAN's rest on an extended curve."}, {"member": "(+1/0)", "note": "Its own record has further notes. HSE06's, DD-r²SCAN's, HISS's and r²SCAN's rest on an extended curve."}]}]}